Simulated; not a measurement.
{"formula": "AgPtPuO6", "space_group": "P-31c", "property": "magnetic ordering temperature, exchange couplings and magnons", "method": {"name": "r²SCAN fit to collinear orders' energies, with a classical Monte Carlo", "program": "The DFT code and UppASD 6.0.2", "known_error": "Our tests had too few crystals with such spins to give its error."}, "notes": ["These values belong to the calculated collinear order, which may well not be the real one, and another order would have others.", "The couplings are from the energies of collinear orders, with the relaxed crystal held. 10 runs were made, in cells of up to 36 atoms. The k-meshes have 48 to 75 points.", "The Curie–Weiss temperature is much rougher than an ordering temperature, and can have the wrong sign where couplings compete.", "With the same couplings, quantum spins S would have mean-field and Curie–Weiss temperatures (S + 1)/S times as large as these classical ones.", "The remaining notes are on the crystal's structure and ground state.", "A partly filled 5f shell has several states in r²SCAN, and a calculation can end in one that is up to 0.1 eV per atom above the lowest, with another gap and another ranking of the magnetic orders.", "r²SCAN puts the filled 5f levels of plutonium too high and the empty ones too low, so the real gap may be much wider than r²SCAN's, as it was by 1.5 to 2 eV in our tests of three dioxides.", "The ground state's band edges weren't searched for again with spin–orbit coupling, so its gap with that may be too wide. The ground state's two gaps alone don't show whether spin–orbit coupling has inverted the bands.", "r²SCAN can choose the wrong magnetic order, or give one to a crystal that really has none."], "caution": "Some of these results are doubtful; see the notes after them.", "values": {"neel_temperature_K": null}, "structure": {"cell": {"a": 5.261, "c": 10.129}, "sites": [["Ag", "2b", 0, 0, 0], ["Pt", "2c", "1/3", "2/3", 0.25], ["Pu", "2d", "2/3", "1/3", 0.25], ["O", "12i", 0.0036, 0.3554, 0.1415]], "relaxed_in": "r²SCAN", "starting_structure": "a calculated one from the Alexandria database"}, "ground_state": {"method": "r²SCAN", "program": "dft", "energy_above_hull_meV_per_atom": 120, "magnetic_order": "antiferromagnetic"}, "notes_on_the_results": {"notes": ["Because of the f moments of Pu, none of the figures below is given as a value.", "They are fitted to E = −Σ J e·e over pairs of unit vectors, so a positive J favours parallel spins. There are 3 couplings, out to 7.9 Å, which take in those of longer bonds. The fit misses the energies by 0.05 meV per spin, where those energies span 3.9 meV per spin. So large a misfit could hide weak couplings that matter, so the results are rough. The spins are Pu 1.0 μB, as their shares of the net moment when all are parallel. Spin–orbit coupling is left out, and the functional describes the f moments of Pu badly, so what follows may be far from the truth.", "The chief couplings in meV, each with the first atom's number of such neighbours and how their spins lie: Pu–Pu −0.50 (6 at 5.26 Å, 67% opposed), −0.37 (6 at 5.91 Å, 33% opposed), −0.19 (6 at 7.91 Å, opposed).", "All of one atom's couplings add up to: Pu +1.37 meV. In such a sum each counts as positive where it favours this order. In the model, parallel spins lie 3.9 meV per spin above this order, with the structure held.", "Cooled in UppASD, the model ends in a spiral or canted state, 0.07 meV per spin below this order. That gain is 9.0% of the cooled state's energy. In that state the Pu–Pu pairs at 5.26 Å that are parallel in this order have a mean cosine of −0.50, and the Pu–Pu pairs at 5.91 Å that are parallel in this order have a mean cosine of −0.24. The gain is under twice what the fit misses its own energies by, so it doesn't show which state is really lower.", "In a classical Monte Carlo (UppASD) the cooled state orders at 1.4 K, against 5.8 K in mean field. That state isn't the collinear order that was calculated. In one direction its order has next to no stiffness, since its layers or chains are hardly coupled or since couplings cancel, and a lone layer or chain of such spins never quite orders. So the Monte Carlo's figure is only an estimate: the temperature at which the order spreads across the finite sample that was simulated, or across one of its layers. Whether and where the real crystal orders would depend on its anisotropy and on quantum fluctuations, which are left out. The Curie–Weiss temperature is −25 K for these classical spins.", "The remaining notes are on the crystal's structure and ground state.", "The ground state's moments on plutonium are the spins alone, without the orbital moments that spin–orbit coupling brings. The real moments on plutonium, and their order, may be quite different, or they may vanish."]}, "run_times": {"this_property": ["r²SCAN single point, 8 runs (36 atoms, spin-polarised): from 43 s (48 k-points) to 3.6 min (54 k-points) on 16 vCPUs (Intel Xeon), summing to 14 min.", "r²SCAN single point, 2 runs (18 atoms, 75 k-points, spin-polarised): 60 s to 1.8 min each on 4 vCPUs (Intel Xeon).", "UppASD, classical Heisenberg Monte Carlo temperature scan with the model's ground state (4 spins and 36 couplings per cell, supercells of some thousands of spins): 77 s on 16 vCPUs (AMD EPYC).", "Together these used 4.3 vCPU-hours."]}}